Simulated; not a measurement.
{"formula": "Mo3SnN", "space_group": "Pm-3m", "property": "plasma frequency and Fermi velocity", "method": {"name": "r²SCAN", "program": "The DFT code and BoltzTraP2 26.3.1", "known_error": "In our tests on 28 metals, its plasma frequencies missed the measured ones by 13% in the median and were mostly too high, most of all in the magnets Fe and FeSn, at 1.7 and 2.6 times the measured."}, "notes": ["BoltzTraP2 interpolated the bands from 280 irreducible k-points. The sums over the Fermi surface are at 300 K, without spin–orbit coupling. The plasma frequency is Drude's, unscreened. All electrons are taken to have one mean free path λ, which isn't calculated. Correlations that make electrons heavier are left out."], "structure": {"cell": {"a": 4.164}, "sites": [["Mo", "3c", 0, 0.5, 0.5], ["Sn", "1a", 0, 0, 0], ["N", "1b", 0.5, 0.5, 0.5]], "relaxed_in": "r²SCAN", "starting_structure": "a calculated one from the Open Quantum Materials Database"}, "values": {"plasma_frequency_eV": 4.25, "rms_fermi_velocity_1e5_m_per_s": 4.32, "resistivity_times_mean_free_path_1e-16_ohm_m2": 13.2}, "ground_state": {"method": "r²SCAN", "program": "dft", "energy_above_hull_meV_per_atom": 131, "magnetic_order": "none"}, "notes_on_the_results": {"notes": ["On their own k-mesh, these sums have 0.53 states per eV and atom at the Fermi level."]}, "run_times": {"this_property": ["r²SCAN single point with band energies, 5 runs (5 atoms, 686 k-points): from 5 s (bands at 110 k-points) to 11 s (bands at 320 k-points) on 4 vCPUs, summing to 38 s.", "BoltzTraP2, band interpolation and Boltzmann transport, 3 runs (5 atoms, 6 bands): from 6 s (56 irreducible k-points) to 6 s (280 irreducible k-points) on 4 vCPUs (AMD EPYC), summing to 18 s.", "Together these used 3.7 vCPU-minutes."]}}